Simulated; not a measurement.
{"material": "monolayer WSSe (S side down) on W(111)", "family": "contacts to monolayer semiconductors", "design": {"channel": "S-down-WSSe", "contact": "W", "face": "(111)"}, "system": "monolayer WSSe (S side down) on W(111)", "channel": "WSSe (S side down)", "contact": "W", "contact_structure": "bcc", "contact_face": "(111)", "method": "One unstrained sheet on a slab of the contact, relaxed in r²SCAN+rVV10 by our DFT code, with 0.1 eV of Gaussian smearing, from a structure that the learned potential PET-MAD had chosen and relaxed. The Fermi level and the electrostatic potential are from r²SCAN+rVV10 single points in our DFT code. The work of separation is from r²SCAN+rVV10 single points on the whole and its two parts, in our DFT code. The free sheet's HSE06 band edges, from our DFT code, with corrections for spin–orbit coupling and the k-mesh from r²SCAN+rVV10 in VASP 6.6.1 (our patched build), are placed by the electrostatic potential at the sheet's innermost atoms. The values are the cells' weighted mean. The sheet can shift the work function even of this contact's underside, so that is taken from a single point on each bare slab, with the contact's atoms left in place, in r²SCAN+rVV10 in our DFT code. The change in the vacuum level is counted from that bare underside too, so it includes any change that the sheet makes by moving the contact's top atoms.", "check_against_measurements": {"summary": "Against published spectra of 18 monolayers on clean conductors (such as those of Bruix et al.), hole barriers were 0.20 eV off (root mean square, and 0.64 at worst), and the change from one channel to another 0.13 eV off, while three monolayer transistors' electron barriers (Xing et al. and Liu et al.) were 0.16 to 0.63 eV under the calculated ones. The change from one contact to another is much less sure: in those spectra it was 0.23 eV off, no better than predicting no change (0.20), and in devices, mostly of thicker flakes that were calculated as one sheet, it was 0.34 eV off against 0.42, a gain that rests on one laboratory's series, with only 5 of 14 large calculated changes measured at half their size or more. One more measured contact gave no result, as its relaxation didn't settle. A later comparison, with one spectrum each of MoSSe, WSSe, PtTe₂, phosphorene, arsenene and PbI₂ (such as that of Sakano et al.), was worse: their hole barriers were 0.38 eV off (0.73 for phosphorene), and a change of channel 0.41 eV, against 0.73 for predicting none. Beyond those, only the dichalcogenides of Mo and W, PtSe₂, InSe and GaSe were compared. The other properties, the metallic compounds and most of the other contacts weren't.", "properties": {"electron barrier": {"bar": "missed, with an error of 0.23 eV in a change of contact in spectra, against 0.20 for predicting no change, though it met the bar in devices and, over all the spectra, for a change of channel", "least_change_taken_as_resolved": "0.45 eV"}, "hole barrier": {"bar": "missed, with an error of 0.23 eV in a change of contact in spectra, against 0.20 for predicting no change, though it met the bar in devices and, over all the spectra, for a change of channel", "least_change_taken_as_resolved": "0.45 eV"}}, "failed": {"a barrier's change between two contacts, against spectra": "an error in a change of 0.23 eV, against a bar of 0.40 and 0.20 for predicting no change, though it beat that against devices"}}, "limits": "This is an ideal, clean and static contact to an undoped sheet, unlike a metal that is evaporated straight onto one. The free sheet's edges are moved rigidly, which leaves out the contact's screening of the gap and the mixing of their states. Barriers read from transistors can be far lower. Only pure Fe, Co and Ni have spin, and no charge density wave is looked for, though a contact's free top layer can relax into one. A thin slab's work function and the change in its vacuum level swing with its thickness, and the sheet can settle differently on each slab. Here the two slabs' changes are 0.13 eV apart (2.9% of the work function).", "notes": ["its edges are moved with the potential at its middle, so once carriers enter a band that lies on one side, the barriers can be off by about 0.3 eV"], "caution": "Some of these results are doubtful; see the notes after them.", "definitions": "The electron barrier is the sheet's conduction edge less the Fermi level, and the hole barrier the Fermi level less its valence edge. The spacing is between the two facing planes of atoms. The work of separation parts the two without letting either relax.", "free_sheet": {"structure": "Janus 2H", "lattice_A": [3.233, 3.233], "ionisation_energy_eV": 5.964, "electron_affinity_eV": 4.034}, "values": {"electron_barrier_eV": 0.798, "hole_barrier_eV": 1.132, "work_function_of_slab_underside_eV": 4.274, "vacuum_level_change_on_adding_sheet_eV": -0.158, "rigid_work_of_separation_J_per_m2": 2.25, "spacing_between_outer_planes_A": 1.819}, "cells": [{"contact_thickness": "9 planes", "contact_strains": [-0.0145, -0.0145], "area_A2": 117.67, "weight": 0.5, "values": {"electron_barrier_eV": 0.833, "hole_barrier_eV": 1.097, "work_function_of_slab_underside_eV": 4.253, "vacuum_level_change_on_adding_sheet_eV": -0.095, "rigid_work_of_separation_J_per_m2": 2.293, "spacing_between_outer_planes_A": 1.815}, "largest_force_eV_per_A": 0.022, "structure_from_learned_potential": {"cell_A": [[-3.233, 11.199, 0.0], [-8.082, -8.4, 0.0], [0.0, 0.0, 26.481]], "symbols": ["W", "S", "Se", "W", "S", "Se", "W", "S", "Se", "W", "S", "Se", "W", "S", "Se", "W", "S", "Se", "W", "S", "Se", "W", "S", "Se", "W", "S", "Se", "W", "S", "Se", "W", "S", "Se", "W", "S", "Se", "W", "S", "Se", "W", "W", "W", "W", "W", "W", "W", "W", "W", "W", "W", "W", "W", "W", "W", "W", "W", "W", "W", "W", "W", "W", "W", "W", "W", "W", "W", "W", "W", "W", "W", "W", "W", "W", "W", "W", "W", "W", "W", "W", "W", "W", "W", "W", "W", "W", "W", "W", "W", "W", "W", "W", "W", "W", "W", "W", "W", "W", "W", "W", "W", "W", "W"], "positions_A": [[-9.004, 3.648, 17.746], [-8.954, 5.52, 16.194], [-9.039, 5.5, 19.437], [-10.622, 6.422, 17.656], [-10.499, 8.292, 16.1], [-10.652, 8.255, 19.39], [-12.21, 9.172, 17.627], [-12.218, 11.137, 16.23], [-12.223, 11.02, 19.394], [-7.372, 6.413, 17.761], [-7.374, 8.268, 16.242], [-7.374, 8.27, 19.482], [-8.985, 9.193, 17.759], [-8.969, 11.012, 16.195], [-8.942, 11.094, 19.434], [-10.57, 11.986, 17.744], [-10.67, 13.844, 16.236], [-10.571, 13.894, 19.396], [-5.772, 9.203, 17.758], [-5.795, 10.966, 16.102], [-5.75, 11.116, 19.391], [-7.353, 12.007, 17.656], [-7.451, 13.821, 15.952], [-7.331, 13.908, 19.286], [-8.974, 14.832, 17.633], [-9.066, 16.751, 16.105], [-8.954, 16.639, 19.392], [-2.56, 9.178, 17.743], [-2.475, 11.034, 16.231], [-2.57, 11.09, 19.397], [-4.178, 12.006, 17.63], [-4.068, 13.835, 15.955], [-4.198, 13.888, 19.284], [-5.762, 14.804, 17.52], [-5.769, 16.757, 15.947], [-5.745, 16.613, 19.282], [-7.385, 17.58, 17.654], [-7.44, 19.477, 16.193], [-7.377, 19.414, 19.432], [-0.026, 0.003, 13.982], [-2.538, 3.605, 14.266], [-4.41, -0.4, 14.047], [-6.226, -4.418, 14.05], [-5.071, 7.222, 14.048], [-6.913, 3.223, 13.98], [-8.763, -0.826, 13.982], [-9.006, 1.732, 13.185], [-8.338, -5.844, 13.26], [-2.078, -1.47, 13.179], [-7.164, 5.734, 13.178], [-2.78, 6.101, 13.258], [-4.587, 2.142, 13.26], [-6.463, -1.863, 13.18], [-6.697, 0.667, 12.343], [-9.237, 4.266, 12.343], [-3.002, 8.666, 12.343], [-4.85, 4.666, 12.343], [-8.544, -3.333, 12.343], [-2.309, 1.067, 12.343], [-4.157, -2.933, 12.343], [-4.388, -0.4, 11.403], [-6.928, 3.2, 11.403], [-8.775, -0.8, 11.403], [-2.54, 3.6, 11.403], [-6.235, -4.4, 11.403], [0.0, 0.0, 11.403], [-5.08, 7.2, 11.403], [-2.078, -1.467, 10.472], [-4.619, 2.133, 10.472], [-6.466, -1.867, 10.472], [-8.313, -5.866, 10.472], [-7.159, 5.733, 10.472], [-9.006, 1.733, 10.472], [-2.771, 6.133, 10.472], [-3.002, 8.666, 9.535], [-2.309, 1.067, 9.535], [-4.157, -2.933, 9.535], [-9.237, 4.266, 9.535], [-4.85, 4.666, 9.535], [-6.697, 0.667, 9.535], [-8.544, -3.333, 9.535], [-8.775, -0.8, 8.576], [0.0, 0.0, 8.576], [-5.08, 7.2, 8.576], [-6.928, 3.2, 8.576], [-2.54, 3.6, 8.576], [-4.388, -0.4, 8.576], [-6.235, -4.4, 8.576], [-6.466, -1.867, 7.747], [-9.006, 1.733, 7.747], [-2.771, 6.133, 7.747], [-4.619, 2.133, 7.747], [-8.313, -5.866, 7.747], [-2.078, -1.467, 7.747], [-7.159, 5.733, 7.747], [-4.157, -2.933, 7.0], [-6.697, 0.667, 7.0], [-8.544, -3.333, 7.0], [-2.309, 1.067, 7.0], [-9.237, 4.266, 7.0], [-3.002, 8.666, 7.0], [-4.85, 4.666, 7.0]]}, "structure_after_dft": {"cell_A": [[-3.233, 11.199, 0.0], [-8.082, -8.4, 0.0], [0.0, 0.0, 26.481]], "symbols": ["W", "S", "Se", "W", "S", "Se", "W", "S", "Se", "W", "S", "Se", "W", "S", "Se", "W", "S", "Se", "W", "S", "Se", "W", "S", "Se", "W", "S", "Se", "W", "S", "Se", "W", "S", "Se", "W", "S", "Se", "W", "S", "Se", "W", "W", "W", "W", "W", "W", "W", "W", "W", "W", "W", "W", "W", "W", "W", "W", "W", "W", "W", "W", "W", "W", "W", "W", "W", "W", "W", "W", "W", "W", "W", "W", "W", "W", "W", "W", "W", "W", "W", "W", "W", "W", "W", "W", "W", "W", "W", "W", "W", "W", "W", "W", "W", "W", "W", "W", "W", "W", "W", "W", "W", "W", "W"], "positions_A": [[-8.476, 3.808, 17.539], [-8.042, 5.39, 15.65], [-8.466, 5.502, 19.366], [-9.783, 6.453, 17.433], [-9.928, 8.476, 15.824], [-10.043, 8.171, 19.232], [-11.602, 9.156, 17.514], [-11.576, 11.144, 16.219], [-11.66, 10.973, 19.352], [-6.891, 6.308, 17.608], [-6.67, 8.175, 16.097], [-6.72, 8.214, 19.318], [-8.378, 9.073, 17.623], [-8.409, 11.015, 16.261], [-8.262, 11.0, 19.342], [-9.981, 11.914, 17.763], [-10.002, 13.804, 16.322], [-10.031, 13.933, 19.287], [-5.111, 9.2, 17.609], [-5.26, 10.806, 15.742], [-5.071, 11.114, 19.207], [-6.7, 12.092, 17.55], [-7.087, 13.675, 15.732], [-6.688, 13.845, 19.327], [-8.224, 14.752, 17.612], [-8.35, 16.711, 16.134], [-8.387, 16.648, 19.302], [-1.969, 9.146, 17.641], [-1.706, 10.882, 15.936], [-1.929, 11.091, 19.218], [-3.508, 11.793, 17.367], [-3.508, 13.853, 15.782], [-3.519, 13.825, 18.887], [-5.354, 14.798, 17.419], [-5.251, 16.803, 15.781], [-5.073, 16.528, 19.21], [-6.683, 17.578, 17.634], [-6.812, 19.387, 16.082], [-6.785, 19.42, 19.375], [-0.067, 0.055, 14.196], [-2.406, 3.634, 14.257], [-4.327, -0.383, 14.069], [-6.304, -4.5, 14.243], [-5.09, 7.202, 14.155], [-6.98, 3.226, 14.066], [-8.764, -0.847, 14.073], [-9.026, 1.741, 13.333], [-8.315, -5.874, 13.308], [-2.05, -1.452, 13.296], [-7.189, 5.743, 13.304], [-2.764, 6.108, 13.328], [-4.595, 2.156, 13.35], [-6.458, -1.897, 13.353], [-6.697, 0.667, 12.424], [-9.237, 4.266, 12.424], [-3.002, 8.666, 12.424], [-4.85, 4.666, 12.424], [-8.544, -3.333, 12.424], [-2.309, 1.067, 12.424], [-4.157, -2.933, 12.424], [-4.388, -0.4, 11.487], [-6.928, 3.2, 11.487], [-8.775, -0.8, 11.487], [-2.54, 3.6, 11.487], [-6.235, -4.4, 11.487], [0.0, 0.0, 11.487], [-5.08, 7.2, 11.487], [-2.078, -1.467, 10.528], [-4.619, 2.133, 10.528], [-6.466, -1.867, 10.528], [-8.313, -5.866, 10.528], [-7.159, 5.733, 10.528], [-9.006, 1.733, 10.528], [-2.771, 6.133, 10.528], [-3.002, 8.666, 9.642], [-2.309, 1.067, 9.642], [-4.157, -2.933, 9.642], [-9.237, 4.266, 9.642], [-4.85, 4.666, 9.642], [-6.697, 0.667, 9.642], [-8.544, -3.333, 9.642], [-8.775, -0.8, 8.591], [0.0, 0.0, 8.591], [-5.08, 7.2, 8.591], [-6.928, 3.2, 8.591], [-2.54, 3.6, 8.591], [-4.388, -0.4, 8.591], [-6.235, -4.4, 8.591], [-6.466, -1.867, 7.861], [-9.006, 1.733, 7.861], [-2.771, 6.133, 7.861], [-4.619, 2.133, 7.861], [-8.313, -5.866, 7.861], [-2.078, -1.467, 7.861], [-7.159, 5.733, 7.861], [-4.157, -2.933, 7.119], [-6.697, 0.667, 7.119], [-8.544, -3.333, 7.119], [-2.309, 1.067, 7.119], [-9.237, 4.266, 7.119], [-3.002, 8.666, 7.119], [-4.85, 4.666, 7.119]]}}, {"contact_thickness": "10 planes", "contact_strains": [-0.0145, -0.0145], "area_A2": 117.67, "weight": 0.5, "values": {"electron_barrier_eV": 0.763, "hole_barrier_eV": 1.167, "work_function_of_slab_underside_eV": 4.295, "vacuum_level_change_on_adding_sheet_eV": -0.22, "rigid_work_of_separation_J_per_m2": 2.207, "spacing_between_outer_planes_A": 1.822}, "largest_force_eV_per_A": 0.023, "structure_from_learned_potential": {"cell_A": [[-3.233, 11.199, 0.0], [-8.082, -8.4, 0.0], [0.0, 0.0, 27.394]], "symbols": ["W", "S", "Se", "W", "S", "Se", "W", "S", "Se", "W", "S", "Se", "W", "S", "Se", "W", "S", "Se", "W", "S", "Se", "W", "S", "Se", "W", "S", "Se", "W", "S", "Se", "W", "S", "Se", "W", "S", "Se", "W", "S", "Se", "W", "W", "W", "W", "W", "W", "W", "W", "W", "W", "W", "W", "W", "W", "W", "W", "W", "W", "W", "W", "W", "W", "W", "W", "W", "W", "W", "W", "W", "W", "W", "W", "W", "W", "W", "W", "W", "W", "W", "W", "W", "W", "W", "W", "W", "W", "W", "W", "W", "W", "W", "W", "W", "W", "W", "W", "W", "W", "W", "W", "W", "W", "W", "W", "W", "W", "W", "W", "W", "W"], "positions_A": [[-10.643, 0.78, 18.657], [-10.559, 2.635, 17.144], [-10.653, 2.692, 20.312], [-12.26, 3.607, 18.546], [-12.152, 5.436, 16.87], [-12.281, 5.49, 20.198], [-13.845, 6.405, 18.435], [-13.853, 8.357, 16.861], [-13.829, 8.215, 20.196], [-9.005, 3.647, 18.66], [-8.955, 5.52, 17.107], [-9.04, 5.501, 20.349], [-10.623, 6.424, 18.569], [-10.501, 8.294, 17.013], [-10.652, 8.256, 20.302], [-12.211, 9.174, 18.54], [-12.221, 11.138, 17.143], [-12.224, 11.021, 20.307], [-7.373, 6.414, 18.672], [-7.374, 8.269, 17.154], [-7.375, 8.27, 20.394], [-8.986, 9.195, 18.671], [-8.97, 11.013, 17.108], [-8.944, 11.095, 20.347], [-10.572, 11.987, 18.657], [-10.673, 13.844, 17.148], [-10.572, 13.894, 20.309], [-4.154, 6.382, 18.566], [-4.207, 8.279, 17.107], [-4.145, 8.215, 20.344], [-5.773, 9.204, 18.671], [-5.794, 10.967, 17.017], [-5.751, 11.116, 20.306], [-7.354, 12.007, 18.569], [-7.451, 13.822, 16.866], [-7.333, 13.908, 20.199], [-8.976, 14.832, 18.545], [-9.068, 16.75, 17.016], [-8.956, 16.64, 20.304], [-0.029, 0.005, 14.894], [-2.539, 3.604, 15.178], [-4.409, -0.4, 14.958], [-6.227, -4.417, 14.961], [-5.072, 7.222, 14.96], [-6.91, 3.225, 14.892], [-8.763, -0.829, 14.895], [-9.006, 1.732, 14.1], [-8.338, -5.844, 14.173], [-2.078, -1.47, 14.093], [-7.164, 5.735, 14.093], [-2.781, 6.101, 14.17], [-4.587, 2.142, 14.172], [-6.463, -1.863, 14.095], [-6.697, 0.667, 13.26], [-9.237, 4.266, 13.26], [-3.002, 8.666, 13.26], [-4.85, 4.666, 13.26], [-8.544, -3.333, 13.26], [-2.309, 1.067, 13.26], [-4.157, -2.933, 13.26], [-4.388, -0.4, 12.329], [-6.928, 3.2, 12.329], [-8.775, -0.8, 12.329], [-2.54, 3.6, 12.329], [-6.235, -4.4, 12.329], [0.0, 0.0, 12.329], [-5.08, 7.2, 12.329], [-2.078, -1.467, 11.392], [-4.619, 2.133, 11.392], [-6.466, -1.867, 11.392], [-8.313, -5.866, 11.392], [-7.159, 5.733, 11.392], [-9.006, 1.733, 11.392], [-2.771, 6.133, 11.392], [-3.002, 8.666, 10.461], [-2.309, 1.067, 10.461], [-4.157, -2.933, 10.461], [-9.237, 4.266, 10.461], [-4.85, 4.666, 10.461], [-6.697, 0.667, 10.461], [-8.544, -3.333, 10.461], [-8.775, -0.8, 9.53], [0.0, 0.0, 9.53], [-5.08, 7.2, 9.53], [-6.928, 3.2, 9.53], [-2.54, 3.6, 9.53], [-4.388, -0.4, 9.53], [-6.235, -4.4, 9.53], [-6.466, -1.867, 8.555], [-9.006, 1.733, 8.555], [-2.771, 6.133, 8.555], [-4.619, 2.133, 8.555], [-8.313, -5.866, 8.555], [-2.078, -1.467, 8.555], [-7.159, 5.733, 8.555], [-4.157, -2.933, 7.74], [-6.697, 0.667, 7.74], [-8.544, -3.333, 7.74], [-2.309, 1.067, 7.74], [-9.237, 4.266, 7.74], [-3.002, 8.666, 7.74], [-4.85, 4.666, 7.74], [-5.08, 7.2, 7.0], [-4.388, -0.4, 7.0], [-6.235, -4.4, 7.0], [-3.233, 11.199, 7.0], [-6.928, 3.2, 7.0], [-8.775, -0.8, 7.0], [-2.54, 3.6, 7.0]]}, "structure_after_dft": {"cell_A": [[-3.233, 11.199, 0.0], [-8.082, -8.4, 0.0], [0.0, 0.0, 27.394]], "symbols": ["W", "S", "Se", "W", "S", "Se", "W", "S", "Se", "W", "S", "Se", "W", "S", "Se", "W", "S", "Se", "W", "S", "Se", "W", "S", "Se", "W", "S", "Se", "W", "S", "Se", "W", "S", "Se", "W", "S", "Se", "W", "S", "Se", "W", "W", "W", "W", "W", "W", "W", "W", "W", "W", "W", "W", "W", "W", "W", "W", "W", "W", "W", "W", "W", "W", "W", "W", "W", "W", "W", "W", "W", "W", "W", "W", "W", "W", "W", "W", "W", "W", "W", "W", "W", "W", "W", "W", "W", "W", "W", "W", "W", "W", "W", "W", "W", "W", "W", "W", "W", "W", "W", "W", "W", "W", "W", "W", "W", "W", "W", "W", "W", "W"], "positions_A": [[-10.001, 0.783, 18.525], [-9.666, 2.33, 16.658], [-9.972, 2.596, 20.222], [-11.469, 3.268, 18.324], [-11.55, 5.334, 16.722], [-11.549, 5.335, 19.806], [-13.38, 6.297, 18.323], [-13.262, 8.32, 16.709], [-13.118, 8.037, 20.109], [-8.433, 3.447, 18.444], [-8.109, 5.324, 16.712], [-8.425, 5.342, 20.108], [-9.802, 6.439, 18.322], [-9.888, 8.465, 16.661], [-9.967, 8.071, 20.22], [-11.476, 8.98, 18.444], [-11.538, 10.993, 17.168], [-11.622, 10.88, 20.23], [-6.741, 6.262, 18.525], [-6.631, 8.112, 16.996], [-6.676, 8.14, 20.239], [-8.379, 8.951, 18.526], [-8.372, 10.916, 17.169], [-8.233, 10.9, 20.229], [-9.934, 11.867, 18.666], [-9.888, 13.696, 17.17], [-9.944, 13.824, 20.229], [-3.44, 6.234, 18.525], [-3.521, 8.086, 16.998], [-3.474, 8.111, 20.237], [-5.07, 9.107, 18.526], [-5.194, 10.759, 16.711], [-5.023, 11.024, 20.111], [-6.658, 11.977, 18.444], [-7.009, 13.606, 16.66], [-6.627, 13.736, 20.221], [-8.182, 14.671, 18.526], [-8.332, 16.605, 16.996], [-8.333, 16.552, 20.239], [-0.094, 0.092, 15.136], [-2.412, 3.635, 15.137], [-4.335, -0.379, 14.961], [-6.267, -4.528, 15.136], [-5.081, 7.2, 15.055], [-6.973, 3.235, 14.96], [-8.782, -0.858, 14.96], [-9.042, 1.745, 14.244], [-8.313, -5.866, 14.212], [-2.06, -1.447, 14.203], [-7.185, 5.739, 14.202], [-2.764, 6.107, 14.204], [-4.59, 2.159, 14.245], [-6.458, -1.905, 14.245], [-6.697, 0.667, 13.348], [-9.237, 4.266, 13.348], [-3.002, 8.666, 13.348], [-4.85, 4.666, 13.348], [-8.544, -3.333, 13.348], [-2.309, 1.067, 13.348], [-4.157, -2.933, 13.348], [-4.388, -0.4, 12.383], [-6.928, 3.2, 12.383], [-8.775, -0.8, 12.383], [-2.54, 3.6, 12.383], [-6.235, -4.4, 12.383], [0.0, 0.0, 12.383], [-5.08, 7.2, 12.383], [-2.078, -1.467, 11.473], [-4.619, 2.133, 11.473], [-6.466, -1.867, 11.473], [-8.313, -5.866, 11.473], [-7.159, 5.733, 11.473], [-9.006, 1.733, 11.473], [-2.771, 6.133, 11.473], [-3.002, 8.666, 10.509], [-2.309, 1.067, 10.509], [-4.157, -2.933, 10.509], [-9.237, 4.266, 10.509], [-4.85, 4.666, 10.509], [-6.697, 0.667, 10.509], [-8.544, -3.333, 10.509], [-8.775, -0.8, 9.627], [0.0, 0.0, 9.627], [-5.08, 7.2, 9.627], [-6.928, 3.2, 9.627], [-2.54, 3.6, 9.627], [-4.388, -0.4, 9.627], [-6.235, -4.4, 9.627], [-6.466, -1.867, 8.567], [-9.006, 1.733, 8.567], [-2.771, 6.133, 8.567], [-4.619, 2.133, 8.567], [-8.313, -5.866, 8.567], [-2.078, -1.467, 8.567], [-7.159, 5.733, 8.567], [-4.157, -2.933, 7.85], [-6.697, 0.667, 7.85], [-8.544, -3.333, 7.85], [-2.309, 1.067, 7.85], [-9.237, 4.266, 7.85], [-3.002, 8.666, 7.85], [-4.85, 4.666, 7.85], [-5.08, 7.2, 7.108], [-4.388, -0.4, 7.108], [-6.235, -4.4, 7.108], [-3.233, 11.199, 7.108], [-6.928, 3.2, 7.108], [-8.775, -0.8, 7.108], [-2.54, 3.6, 7.108]]}}], "notes_on_the_results": {"notes": ["in the first cell, the atoms of the sheet's lowest plane lie from 1.50 to 2.17 Å over the contact's top plane, and the barriers are means over places that differ by up to 0.25 eV", "in the second cell, the atoms of the sheet's lowest plane lie from 1.61 to 2.12 Å over the contact's top plane, and the barriers are means over places that differ by up to 0.34 eV", "the sheet is polar, so its ionisation energy and affinity are those of the side that faces the contact; on the free sheet's far side the vacuum level differs from that side's by −0.71 eV, in r²SCAN+rVV10", "a bond in the sheet has changed by over 10%, so the barriers only say where the free sheet's edges would lie"]}, "run_times": ["starting structure from the learned potential PET-MAD, 2 runs (102 to 109 atoms): 57 to 80 s each on 16 vCPUs (AMD EPYC).", "r²SCAN+rVV10 relaxation in our DFT code, 4 runs (102 to 109 atoms): 762 to 1,278 s each on 60 vCPUs (AMD EPYC).", "r²SCAN+rVV10 single point in our DFT code, 2 runs (102 to 109 atoms): 127 to 142 s each on 60 vCPUs (AMD EPYC).", "r²SCAN+rVV10 single points on the whole and its two parts in our DFT code, 2 runs (102 to 109 atoms): 138 to 198 s each on 60 vCPUs (AMD EPYC).", "single point in r²SCAN+rVV10, in our DFT code, 2 runs (63 to 70 atoms): 104 to 165 s each on 16 vCPUs (AMD EPYC, Intel Xeon)."]}